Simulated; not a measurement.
{"formula": "LiBH4", "space_group": "Pnma", "property": "relaxed structure and ground state", "method": {"name": "AM05", "program": "VASP 6.6.1", "in_general": "The crystal is relaxed with density functional theory in VASP, a plane-wave PAW code, using AM05, a GGA functional, with spin. DFT starts from a learned potential's guess (PET-MAD or PET-OMat) where that lies near the starting structure, and from the starting structure too where the guess goes far. A few collinear magnetic orders are tried wherever a moment survives, and the relaxation keeps the starting symmetry unless such an order lowers it. All this is at 0 K, for perfectly ordered crystals, without zero-point energy, spin–orbit coupling, a Hubbard U or long-range dispersion forces. VASP gives the energies, forces and stresses, and our own optimiser moves the atoms and the cell, with the stress corrected for the finite cutoff.", "caveats": ["H₂ and N₂ may have been run in smaller boxes in this functional, which moves their energies by about 4 and 3 meV per atom."]}, "structure": {"cell": {"a": 7.573, "b": 4.36, "c": 6.471}, "sites": [["Li", "4c", 0.1525, 0.25, 0.1101], ["B", "4c", 0.323, 0.25, 0.409], ["H", "4c", 0.4162, 0.25, 0.2528], ["H", "4c", 0.4122, 0.25, 0.5676], ["H", "8d", 0.2264, 0.0232, 0.4044]], "relaxed_in": "AM05", "starting_structure": "a calculated one from the Materials Project", "before_relaxation": {"space_group": "Pnma", "cell": {"a": 6.951, "b": 4.338, "c": 6.62}, "sites": [["Li", "4c", 0.1598, 0.25, 0.1091], ["B", "4c", 0.3035, 0.25, 0.4283], ["H", "4c", 0.3998, 0.25, 0.2741], ["H", "4c", 0.4082, 0.25, 0.5756], ["H", "8d", 0.199, 0.0253, 0.4274]]}}, "values": {"volume_Å3_per_atom": 8.9, "density_g_per_cm3": 0.68, "formation_energy_eV_per_atom": -0.292, "band_gap_eV": 6.84, "least_direct_gap_eV": 6.89, "magnetic_order": "none"}, "notes_on_the_results": {"notes": ["Relaxed LiBH₄: space group Pnma, 24 atoms in the primitive cell, 8.90 Å³ per atom, 0.68 g/cm³", "Neighbours: Li has 9 H at 2.00 to 2.25 Å. B has 4 H at 1.23 Å. H1 has 1 B at 1.23 Å and 2 Li at 2.00 and 2.20 Å. H2 has 1 B at 1.23 Å and 3 Li (1 at 2.15 and 2 at 2.25 Å). H3 has 1 B at 1.23 Å and 2 Li at 2.01 and 2.22 Å. The shortest Li–B distance is 2.33 Å and Li–Li 3.48 Å.", "Formation energy: −0.292 eV per atom, from bcc Li (space group Im-3m), α-rhombohedral B (space group R-3m) and H₂ molecules.", "Magnetism: no moments survive from a start with parallel spins.", "Band gap (AM05): 6.84 eV, indirect, from Γ to a point near k = (0, 0, 0.33). The least direct gap is 6.89 eV, at Γ. Here k is in the reciprocal axes of the conventional cell."]}, "run_times": {"this_calculation": ["VASP, AM05 single point, 2 runs (24 atoms): 17 s (90 k-points) and 20 s (24 k-points, spin-polarised, light settings) on 32 vCPUs (AMD EPYC).", "The learned potential PET-OMat, finite-difference Hessian to precondition DFT's relaxation (24 atoms): 10 s on 4 vCPUs (Intel Xeon).", "VASP, AM05 relaxation (24 atoms, 24 k-points, 6 steps): 66 s on 32 vCPUs (AMD EPYC).", "VASP, AM05 single point with band energies (24 atoms, 54 k-points, bands at 98 k-points): 49 s on 32 vCPUs (AMD EPYC).", "Together these used 82 vCPU-minutes."]}}